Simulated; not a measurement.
{"material": "amorphous SiO₂/largely crystalline HfO₂ with an oxide layer of 75% P and 25% Ga", "family": "dipole layers between amorphous silica and largely crystalline hafnia", "design": {"dopant": "P", "codopant": "Ga", "share": 25}, "added_cations_1e14_per_cm2": {"Ga": 1.81, "P": 5.44}, "method": "Learned potentials made this structure. NEP89 quenched the two films, and PET-MAD relaxed them, and then, with every mass set to 25 u, melted the middle of the stack at 5000 K, held it at 3200 K for 4.5 ps, cooled it to 1400 K in 9 ps and then to 100 K, and relaxed it. r²SCAN at 500 eV (PAW, Γ point, dipole correction) then relaxed it for up to 12 steps, towards 0.12 eV/Å. Atoms tagged 0 stayed where the potentials put them, and those tagged 2 moved as one body. The undoped stacks' and crystalline oxides' values were calculated beforehand in the DFT code, with the same PAW files. A threshold shift is the vacuum step of a blank, which is the same stack with a layer of HfO₂, less this stack's. In trials with P alone, no chain of bonds joined the silica to the hafnia in 3 of 16 cells. The shift of such a cell is that of two separate faces with the oxide between them, and not of a bonded gate stack.", "check_against_measurements": "This method missed its check: for six elements, differences between mean shifts were 0.32 V off, where 0.25 was allowed and predicting no change gives 0.44. That supports a large change's direction, and not its size. The other quantities are unchecked. No measured shift was compared for Ga. No measured shift was compared for P.", "limits": "There is no silicon channel, gate metal or fixed charge, and the layer was put at the interface by hand. The potentials have no explicit long-range electrostatics. PET-MAD's energies favour large dipoles more than r²SCAN's do, so it probably exaggerates differences between layers. The slab's free faces can set its gap. The melt's height is fixed by an assumed volume for each oxide, which the added thickness mostly repeats.", "note": "This is one small glass. Its step scatters from glass to glass by 0.6 to 1.2 V, depending on the layer, so only the mean of many is a prediction. A state's shares are as the DFT code divides it among the atoms, and another division would give other shares.", "zero_of_the_shifts": "The blank only adds HfO₂ to HfO₂, which should shift nothing, yet its vacuum step lies 0.26 ± 0.05 V from that of the stack with no layer, for an unknown cause. So the zero of these shifts is unsure by about that much, and those from the blank were mostly more negative than the measured ones.", "threshold_shift_of_all_cells_V": {"mean": -0.287, "standard_error": 0.1, "cells": 124, "mean_from_the_stack_with_no_layer": -0.021}, "r2SCAN": {"vacuum_step_hafnia_less_silica_eV": -0.508, "slab_gap_eV": 4.46, "highest_filled_state_shares": {"O": 0.94, "Si": 0.0, "Hf": 0.06, "P": 0.0, "Ga": 0.0}, "lowest_empty_state_shares": {"O": 0.39, "Si": 0.0, "Hf": 0.6, "P": 0.0, "Ga": 0.01}, "threshold_shift_V": -1.436, "largest_force_left_eV_per_angstrom": 0.171, "dopants": {"Ga": {"effective_coordination_number": 4.43, "oxygen_bond_angstrom": 1.902, "share_of_its_oxygens_on_Si": 0.0, "share_of_its_oxygens_on_Hf": 0.88}, "P": {"effective_coordination_number": 3.91, "oxygen_bond_angstrom": 1.538, "share_of_its_oxygens_on_Si": 0.17, "share_of_its_oxygens_on_Hf": 0.7}}, "Si_O_Si_bridges": 46, "oxygens_on_one_Si": 4, "O_O_bonds": 0}, "structure_from_the_learned_potentials": {"cell_angstrom": [10.5, 10.5, 30.0], "elements": "O O O O O Si Si O Si Si Si Si O O O O O O Si O O O Si O Si Si O Si Si O O O O O O Si O O O O Si O O O O Si Si Si O O O Si Si Si O O O O O O O Si O O O Si O O Si Si O O Hf Hf O Hf Hf O Hf O O O O O Hf O O O O Hf O O Hf Hf Hf Hf Hf O Hf O O Hf Hf O O O O O O O O Hf O O Hf O Hf O O O O O Hf O O Hf O O O O O Hf O O O O Hf O Hf O O O Hf O O O O P O O P P O O P Ga O P O O O O O O Ga O O O P O", "tags": "11100010101011010011110001001100010111001110101101010011110111000111000021212112221112111112212111112221211122222222222121111112212221112112122211111111111111111111111111", "positions_angstrom": [[7.371, 0.655, 9.848], [1.213, 7.981, 9.627], [9.67, 8.633, 12.712], [3.056, 2.138, 5.315], [9.836, 2.84, 7.608], [6.588, 8.017, 8.565], [9.456, 7.112, 12.213], [6.633, 6.939, 7.361], [2.767, 8.24, 9.304], [5.746, 5.693, 6.873], [5.998, 3.645, 11.302], [9.728, 3.36, 6.054], [9.423, 9.636, 10.362], [2.82, 0.953, 11.401], [7.892, 8.933, 8.41], [3.831, 1.128, 13.858], [4.562, 0.267, 6.483], [6.863, 2.815, 7.548], [6.564, 6.649, 11.464], [1.5, 1.878, 14.391], [7.22, 2.653, 11.665], [6.577, 7.509, 10.098], [1.737, 2.535, 6.149], [1.404, 1.349, 7.225], [3.181, 6.99, 6.728], [0.606, 6.495, 9.89], [0.522, 5.616, 8.557], [4.098, 9.515, 7.349], [9.508, 10.017, 11.924], [4.146, 9.436, 12.818], [2.936, 9.624, 8.501], [5.341, 8.984, 8.238], [10.031, 4.957, 6.179], [0.38, 0.35, 12.061], [1.696, 6.51, 6.327], [1.25, 1.438, 11.249], [3.732, 8.268, 10.567], [2.51, 7.519, 12.734], [3.284, 7.019, 8.363], [5.412, 4.876, 8.234], [4.044, 0.466, 12.363], [0.691, 1.643, 9.733], [6.535, 5.115, 11.004], [1.871, 3.975, 6.918], [4.962, 3.783, 12.562], [6.883, 3.196, 5.953], [1.714, 6.125, 12.511], [4.129, 4.495, 13.746], [3.531, 8.483, 6.226], [2.787, 5.12, 13.174], [0.426, 2.668, 5.193], [3.918, 8.016, 12.132], [5.512, 3.273, 8.348], [0.095, 1.511, 8.181], [9.69, 6.739, 10.635], [7.871, 6.808, 12.429], [1.611, 5.748, 10.935], [0.163, 6.332, 13.008], [6.562, 4.777, 5.824], [5.486, 0.799, 11.747], [8.1, 0.233, 12.32], [8.501, 10.18, 9.173], [9.449, 0.382, 8.083], [4.343, 6.039, 6.148], [8.344, 2.953, 5.346], [7.055, 1.062, 11.402], [5.364, 3.003, 9.939], [5.211, 7.037, 12.307], [0.892, 5.282, 7.019], [4.426, 1.811, 6.106], [4.299, 2.592, 7.529], [5.72, 2.302, 5.258], [7.375, 1.744, 24.377], [0.156, 2.473, 20.702], [2.122, 0.6, 24.796], [0.255, 8.329, 20.639], [3.875, 1.75, 24.376], [4.802, 8.282, 18.733], [8.111, 3.571, 16.979], [2.119, 5.854, 24.804], [0.372, 3.003, 22.798], [9.122, 8.293, 24.746], [7.412, 4.008, 19.025], [4.955, 5.505, 14.729], [3.963, 2.39, 20.779], [5.627, 0.6, 24.8], [5.59, 1.486, 21.271], [4.081, 3.549, 19.056], [9.328, 4.098, 20.967], [7.167, 2.483, 20.62], [9.804, 3.207, 16.208], [0.37, 5.529, 22.989], [3.87, 7.004, 24.374], [0.362, 4.904, 16.205], [9.123, 9.661, 23.267], [2.663, 2.708, 17.914], [7.396, 8.105, 20.723], [1.599, 8.378, 18.572], [9.073, 5.544, 19.488], [9.075, 6.856, 20.992], [9.12, 5.852, 24.807], [0.372, 1.746, 24.377], [5.624, 9.665, 23.271], [5.627, 9.217, 21.149], [5.622, 5.856, 24.803], [2.272, 9.301, 21.053], [1.792, 6.839, 21.075], [5.636, 4.035, 21.045], [7.375, 0.278, 22.979], [5.622, 3.042, 24.751], [9.123, 3.038, 24.759], [2.122, 9.667, 23.268], [2.119, 8.295, 24.74], [0.371, 8.255, 22.787], [7.373, 7.001, 24.376], [0.371, 0.282, 22.981], [9.122, 4.411, 23.284], [7.382, 3.001, 22.798], [5.618, 8.296, 24.746], [5.576, 6.68, 20.887], [3.873, 8.256, 22.788], [2.018, 1.613, 21.196], [5.475, 5.248, 19.419], [7.174, 6.681, 18.985], [8.922, 1.547, 20.389], [6.412, 8.361, 17.738], [2.228, 4.316, 21.087], [7.377, 8.25, 22.79], [3.871, 5.528, 22.991], [0.249, 10.325, 19.698], [3.876, 0.282, 22.984], [5.622, 4.416, 23.281], [2.124, 3.041, 24.751], [7.76, 9.252, 18.979], [0.959, 2.515, 18.885], [3.392, 1.078, 19.087], [0.37, 7.003, 24.373], [9.264, 5.213, 17.508], [4.08, 8.02, 20.637], [9.121, 0.595, 24.797], [9.05, 9.321, 21.224], [7.374, 5.528, 22.99], [2.119, 4.414, 23.28], [3.874, 3.004, 22.794], [3.419, 6.001, 19.578], [0.849, 5.332, 19.31], [3.605, 3.349, 14.78], [0.409, 2.854, 13.593], [6.475, 2.279, 16.595], [0.603, 7.012, 16.587], [2.043, 5.594, 20.209], [2.986, 1.943, 14.838], [5.258, 5.288, 17.273], [2.022, 4.258, 16.862], [6.796, 1.107, 17.528], [9.255, 10.359, 18.598], [7.157, 4.843, 15.687], [5.921, 5.7, 15.969], [0.646, 4.212, 14.234], [3.067, 1.476, 16.258], [9.578, 2.275, 13.579], [8.391, 1.185, 17.572], [10.118, 9.304, 17.204], [1.108, 2.838, 12.142], [2.033, 0.22, 19.885], [9.923, 7.482, 18.829], [6.356, 1.395, 18.948], [6.312, 10.266, 16.968], [0.387, 8.05, 17.694], [6.269, 7.194, 16.03]]}, "structure_after_r2SCAN": {"cell_angstrom": [10.5, 10.5, 30.0], "elements": "O O O O O Si Si O Si Si Si Si O O O O O O Si O O O Si O Si Si O Si Si O O O O O O Si O O O O Si O O O O Si Si Si O O O Si Si Si O O O O O O O Si O O O Si O O Si Si O O Hf Hf O Hf Hf O Hf O O O O O Hf O O O O Hf O O Hf Hf Hf Hf Hf O Hf O O Hf Hf O O O O O O O O Hf O O Hf O Hf O O O O O Hf O O Hf O O O O O Hf O O O O Hf O Hf O O O Hf O O O O P O O P P O O P Ga O P O O O O O O Ga O O O P O", "tags": "11100010101011010011110001001100010111001110101101010011110111000111000021212112221112111112212111112221211122222222222121111112212221112112122211111111111111111111111111", "positions_angstrom": [[7.413, 0.656, 9.855], [1.215, 7.944, 9.653], [9.696, 8.513, 12.695], [3.056, 2.138, 5.315], [9.836, 2.84, 7.608], [6.588, 8.017, 8.565], [9.435, 6.993, 12.218], [6.633, 6.939, 7.361], [2.757, 8.234, 9.309], [5.746, 5.693, 6.873], [5.906, 3.524, 11.343], [9.728, 3.36, 6.054], [9.424, 9.555, 10.34], [2.832, 0.826, 11.299], [7.892, 8.933, 8.41], [3.797, 1.058, 13.742], [4.562, 0.267, 6.483], [6.863, 2.815, 7.548], [6.522, 6.563, 11.456], [1.387, 1.565, 14.334], [7.114, 2.533, 11.755], [6.559, 7.412, 10.071], [1.737, 2.535, 6.149], [1.404, 1.349, 7.225], [3.181, 6.99, 6.728], [0.614, 6.453, 9.912], [0.522, 5.616, 8.557], [4.098, 9.515, 7.349], [9.517, 9.9, 11.911], [4.045, 9.326, 12.846], [2.936, 9.624, 8.501], [5.341, 8.984, 8.238], [10.031, 4.957, 6.179], [0.42, 0.195, 11.994], [1.696, 6.51, 6.327], [1.267, 1.323, 11.215], [3.699, 8.227, 10.586], [2.483, 7.356, 12.752], [3.284, 7.019, 8.363], [5.412, 4.876, 8.234], [4.024, 0.327, 12.298], [0.68, 1.619, 9.725], [6.444, 5.003, 11.092], [1.871, 3.975, 6.918], [4.769, 3.553, 12.52], [6.883, 3.196, 5.953], [1.663, 5.979, 12.534], [3.965, 4.199, 13.765], [3.531, 8.483, 6.226], [2.661, 4.932, 13.23], [0.426, 2.668, 5.193], [3.867, 7.907, 12.147], [5.512, 3.273, 8.348], [0.095, 1.511, 8.181], [9.686, 6.663, 10.635], [7.842, 6.73, 12.396], [1.602, 5.663, 10.937], [0.107, 6.154, 13.009], [6.562, 4.777, 5.824], [5.476, 0.584, 11.674], [8.083, 0.073, 12.297], [8.519, 10.166, 9.177], [9.449, 0.382, 8.083], [4.343, 6.039, 6.148], [8.344, 2.953, 5.346], [7.041, 0.949, 11.423], [5.356, 2.94, 9.92], [5.183, 6.97, 12.3], [0.892, 5.282, 7.019], [4.426, 1.811, 6.106], [4.299, 2.592, 7.529], [5.72, 2.302, 5.258], [7.042, 0.676, 24.438], [-0.154, 1.268, 20.755], [1.789, -0.468, 24.858], [-0.056, 7.332, 20.742], [3.541, 0.683, 24.438], [4.446, 7.324, 18.81], [7.88, 2.626, 16.98], [1.786, 4.786, 24.866], [0.038, 1.936, 22.859], [8.789, 7.226, 24.807], [7.062, 3.101, 19.083], [4.907, 5.086, 14.739], [3.632, 1.417, 20.809], [5.294, -0.468, 24.861], [5.247, 0.482, 21.263], [3.746, 2.598, 19.063], [8.951, 2.954, 21.018], [6.804, 1.539, 20.653], [9.548, 2.446, 16.089], [0.036, 4.461, 23.051], [3.536, 5.936, 24.436], [0.077, 4.164, 16.366], [8.789, 8.594, 23.329], [2.306, 1.796, 17.973], [7.067, 7.085, 20.797], [1.189, 7.596, 18.732], [8.737, 4.512, 19.627], [8.757, 5.81, 21.111], [8.786, 4.784, 24.868], [0.038, 0.679, 24.439], [5.29, 8.597, 23.333], [5.296, 8.173, 21.231], [5.288, 4.788, 24.865], [1.963, 8.282, 21.127], [1.493, 5.836, 21.174], [5.271, 3.033, 21.076], [7.041, -0.789, 23.04], [5.288, 1.974, 24.813], [8.79, 1.971, 24.821], [1.788, 8.6, 23.329], [1.786, 7.227, 24.801], [0.038, 7.187, 22.848], [7.039, 5.933, 24.438], [0.038, -0.786, 23.043], [8.788, 3.343, 23.346], [7.048, 1.934, 22.86], [5.285, 7.228, 24.807], [5.232, 5.644, 20.939], [3.54, 7.188, 22.849], [1.753, 0.569, 21.221], [5.168, 4.281, 19.434], [6.861, 5.762, 19.09], [8.484, 0.483, 20.282], [6.088, 7.526, 17.867], [1.928, 3.316, 21.127], [7.044, 7.183, 22.851], [3.538, 4.46, 23.052], [-0.064, 9.56, 19.937], [3.542, -0.786, 23.045], [5.289, 3.348, 23.343], [1.791, 1.973, 24.813], [7.357, 8.38, 19.132], [0.58, 1.634, 18.969], [3.005, 0.121, 19.026], [0.037, 5.935, 24.435], [8.951, 4.259, 17.633], [3.748, 6.983, 20.708], [8.788, -0.473, 24.859], [8.736, 8.303, 21.275], [7.041, 4.46, 23.052], [1.786, 3.346, 23.342], [3.541, 1.936, 22.856], [3.065, 5.019, 19.603], [0.489, 4.411, 19.409], [3.368, 3.111, 14.834], [0.337, 2.597, 13.556], [6.182, 1.4, 16.532], [0.221, 6.275, 16.716], [1.718, 4.605, 20.281], [2.869, 1.657, 14.802], [5.013, 4.544, 17.265], [1.689, 3.409, 17.0], [6.469, 0.257, 17.506], [8.812, 9.592, 18.911], [6.905, 3.946, 15.719], [5.811, 4.957, 16.038], [0.492, 3.899, 14.324], [2.97, 0.99, 16.132], [9.514, 2.03, 13.381], [8.063, 0.341, 17.59], [9.687, 8.527, 17.445], [1.132, 2.69, 12.156], [1.772, -0.861, 19.884], [9.557, 6.579, 18.959], [5.989, 0.568, 18.909], [6.0, 9.39, 16.998], [-0.044, 7.264, 17.853], [6.36, 6.376, 16.199]]}, "run_times": ["melt and quench of 2 cells with the learned potential PET-MAD, 64 runs (170 atoms): 2,056 to 5,456 s each on 4 vCPUs (AMD EPYC, Intel Xeon).", "r²SCAN relaxation, 127 runs (170 atoms): 117 to 1,226 s each on 16 vCPUs (AMD EPYC, Intel Xeon).", "HSE06 single point, 4 runs (170 atoms): 515 to 1,251 s each on 16 vCPUs (AMD EPYC, Intel Xeon)."]}